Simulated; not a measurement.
{"formula": "SrCaMn2O6", "space_group": "Cmmm", "property": "electric field gradients and quadrupole couplings", "method": {"name": "r²SCAN+U (U = 1.7 eV on Mn)", "program": "dft", "known_error": "In our tests on 74 crystals, none a known magnet or with a U, 83 quadrupole couplings lay typically 10% from the measured ones, but small ones can be far off, and in four salts with nearly degenerate d orbitals Fe's Mössbauer splittings were mostly 1.6 to 3 times too large."}, "notes": ["The gradients are for atoms at rest. Vzz is the tensor's principal value of largest size. A coupling is the size of eQVzz/h, for the isotope's tabulated quadrupole moment Q (Stone, IAEA, INDC(NDS)-0833, 2021). A site's number counts its element's sites in the structure's order.", "The gradients are those of the magnetic state, whose order, uneven filling of the orbitals or slight distortion can give a site a gradient or an asymmetry that the structure's symmetry forbids. Where it makes a site's atoms differ, the largest is given. An NQR line leaves out the hyperfine field of that order, which would split it.", "The remaining notes are on the crystal's structure and ground state.", "In our tests on oxides, the gap in r²SCAN with a U missed measured ones by 0.5 eV on average, and was about as often too wide as too narrow.", "r²SCAN+U can choose the wrong magnetic order, or give one to a crystal that really has none."], "caution": "The crystal's structure or ground state is in some doubt; see the notes after the results.", "values": {"sites": {"Sr": {"Vzz_1e21_V_per_m2": 5.84, "asymmetry": 0.41, "isotope": "87Sr", "quadrupole_coupling_size_MHz": 43.1, "highest_NQR_line_MHz": 7.08}, "Ca": {"Vzz_1e21_V_per_m2": 2.82, "asymmetry": 0.25, "isotope": "43Ca", "quadrupole_coupling_size_MHz": 2.78, "highest_NQR_line_MHz": 0.592}, "Mn": {"Vzz_1e21_V_per_m2": -1.33, "asymmetry": 0.22, "Vzz_axis": "along a (towards a neighbouring O)", "isotope": "55Mn", "quadrupole_coupling_size_MHz": 10.6, "highest_NQR_line_MHz": 3.16}, "O1": {"Vzz_1e21_V_per_m2": 12.3, "asymmetry": 0.1, "isotope": "17O", "quadrupole_coupling_size_MHz": 7.61, "highest_NQR_line_MHz": 2.28}, "O2": {"Vzz_1e21_V_per_m2": 11.7, "asymmetry": 0.06, "isotope": "17O", "quadrupole_coupling_size_MHz": 7.26, "highest_NQR_line_MHz": 2.18}, "O3": {"Vzz_1e21_V_per_m2": 11.7, "asymmetry": 0.09, "isotope": "17O", "quadrupole_coupling_size_MHz": 7.22, "highest_NQR_line_MHz": 2.16}}}, "structure": {"cell": {"a": 7.449, "b": 7.539, "c": 3.798}, "sites": [["Sr", "2a", 0, 0, 0], ["Ca", "2b", 0.5, 0, 0], ["Mn", "4f", 0.25, 0.25, 0.5], ["O", "4e", 0.25, 0.25, 0], ["O", "4h", 0.2869, 0, 0.5], ["O", "4j", 0, 0.2213, 0.5]], "relaxed_in": "r²SCAN+U (U = 1.7 eV on Mn)", "starting_structure": "a calculated one from the Materials Project"}, "ground_state": {"method": "r²SCAN+U", "program": "dft", "energy_above_hull_meV_per_atom": 50, "magnetic_order": "antiferromagnetic"}, "notes_on_the_results": {"notes": ["By Löwdin's projections, Mn's d orbitals hold 4.98 electrons, and dxy + dx²−y² − (dxz + dyz)/2 − dz² is 0.00, with z along the axis of Vzz. These counts move charge from anions to cations, so they compare only between sites with like neighbours, and to about 0.03 electron. A positive imbalance makes Vzz more positive, but uneven p orbitals, which aren't counted, often outweigh it.", "The remaining notes are on the crystal's structure and ground state.", "Another structure of this formula, one from the Materials Project in space group Pmc2_1, lies 9 meV per atom below the crystal."]}, "run_times": {"this_property": ["r²SCAN+U single point with electric field gradients (20 atoms, 192 k-points, spin-polarised): 24 s on 16 vCPUs (Intel Xeon).", "r²SCAN+U single point (20 atoms, 192 k-points, spin-polarised): 21 s on 16 vCPUs (Intel Xeon).", "Together these used 12 vCPU-minutes."]}}